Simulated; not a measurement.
{"formula": "SrCuInS3", "space_group": "P2_1/m", "property": "point defect", "of": {"defect": "Mg on Cu's site"}, "method": {"name": "r²SCAN supercell at one k-point, searched from several starting structures in PBEsol, corrected for its size, and set against HSE06's band edges", "program": "VASP 6.6.1, with our DFT code for the band edges and the permittivity, and pydefect 0.10.1 for the correction"}, "notes": ["Charges from +1 to −1 were calculated, in a supercell of 48 atoms whose images lie 10.2 Å apart. There, at one mean-value k-point, away from Γ, VASP relaxed twelve defect structures with PBEsol, and then, with r²SCAN, the best at each charge that the defect held. A relaxation stops, often at its first step in the second functional, once it is predicted to gain under 4 meV more in the first or 8 meV in the second, and that gain is counted. One that runs out of steps may have up to 50 meV left. The size correction (after Kumagai and Oba) uses a static permittivity of 12 to 21 by axis.", "Only the nearest neighbours are listed, so longer bonds may be left out.", "The remaining notes are on the crystal's structure and ground state.", "r²SCAN puts Cu's and Ag's filled d levels too high, so such a compound's gap is typically 0.6 to 1.1 eV too narrow, and can close."], "caution": "Some of these results are doubtful; see the notes after them.", "structure": {"cell": {"a": 8.117, "b": 3.914, "c": 8.478, "beta": 104.28}, "sites": [["Sr", "2e", 0.1881, 0.25, 0.2435], ["Cu", "2e", 0.0696, 0.25, 0.5795], ["In", "2e", 0.667, 0.25, 0.1561], ["S", "2e", 0.1117, 0.25, 0.8631], ["S", "2e", 0.56, 0.25, 0.8422], ["S", "2e", 0.7754, 0.25, 0.4702]], "relaxed_in": "r²SCAN", "starting_structure": "a calculated one from the Open Quantum Materials Database"}, "values": {"host_band_gap_eV": 1.67, "stable_charges": [1, 0], "further_charges_may_be_stable": true, "transition_levels": [{"charges": "+1/0", "above_valence_band_eV": null, "below_conduction_band_eV": null}], "formation_energy_with_fermi_level_at_valence_band_top_eV": {"+1": 0.03, "0": null, "-1": 3.38}, "formation_energy_with_fermi_level_in_mid_gap_eV": 0.87, "growth_for_these_energies": {"favours_the_defect": "most", "chemical_potentials_from_elements_at_0_K_eV": {"Mg": -2.35, "Cu": 0.0}, "in_equilibrium_with": ["the phases into which the crystal would decompose, in its place", "elemental Cu", "solid SrS from the Materials Project", "solid CuInS₂ from the Materials Project", "solid MgS from the Materials Project", "solid SrIn₂S₄ from the Materials Project"]}, "unpaired_electrons": {"+1": 0, "0": 1}}, "ground_state": {"method": "r²SCAN", "program": "our DFT code", "energy_above_hull_meV_per_atom": 48, "magnetic_order": "none"}, "notes_on_the_results": {"notes": ["Aligned by the mean electrostatic potential, HSE06's valence-band top lies 0.66 eV below r²SCAN's, and its conduction-band bottom 0.01 eV above r²SCAN's, whose gap is 1.00 eV with the supercell's settings. Unless it is said below, a deep level stays put while those edges move, so its depth changes by that edge's shift.", "It isn't known whether the defect can turn negative.", "At a charge of +1, it has 4 S at 2.35 to 2.45 Å and 2 Cu at 2.66 Å, where Cu had 4 S at 2.34 to 2.42 Å and 2 Cu at 2.48 Å. At a charge of 0 the defect has the localised electron. 44% of its orbital is on one In, with 35% in all on five S nearby. The In's 6 bonds to S, of 2.57 to 2.76 Å, lengthen by between 0.07 and 0.22 Å.", "These energies put the crystal 48 meV per atom above its competing phases of other formulas, so it is taken as level with them, which narrows the chemical potentials' range or fixes them.", "The following capture's numbers are only for information, and aren't settled, since the energy of one of its two charges isn't. At a charge of 0 the defect can capture a hole from the valence-band top, which frees 1.29 eV. The atoms then move, by 2.6 amu^½ Å in mass-weighted distance, and give 0.64 eV to phonons, so the emission peaks at 0.64 eV. Of that relaxation, 0.18 eV is the correction for the cell's size, mostly for the ions' polarisation beyond it. The motion and its forces are only those within the cell. By the forces that set off that motion, the phonons' mean energy is 29 meV, and so the Huang–Rhys factor is 22. That makes the band 0.32 eV wide at half its height in the cold, and 0.45 eV at 300 K. The two states' parabolas cross 0.16 eV up, which is the classical barrier to capture without light. Any error in HSE06's gap passes into these energies.", "At a charge of 0 the electron is loosely trapped. In our tests such ones came out up to 1.1 eV deeper than in HSE06, so that charge's energy and levels aren't settled.", "These numbers aren't settled, and are only for information. With the Fermi level at the valence-band top, the formation energy came out at 1.32 eV at a charge of 0. A localised carrier's energy is from an orbital of the distorted cell without it, and moves with its band edge from r²SCAN to HSE06. Counted from the valence-band top, the runs put the level (+1/0) at 1.28 eV."], "on_the_method": {"known_error": "Twenty donors' levels were 0.15 eV from measured ones on average, but the seven deeper than 0.1 eV were 0.4 off and the worst 1.4; formation energies were 0.5 eV off for Schottky and Frenkel pairs, nearly all in halides, and a like calculation of neutral oxygen vacancies was 0.8 eV off."}}, "run_times": {"this_property": ["Our DFT code, r²SCAN single point (12 atoms, 36 k-points): 11 s on 4 vCPUs (Intel Xeon).", "Our DFT code, HSE06 single point with band energies (12 atoms, 70 k-points, bands at 1 k-point): 97 s on 16 vCPUs (AMD EPYC).", "Our DFT code, r²SCAN single point with band energies (12 atoms, 72 k-points, bands at 4 k-points): 20 s on 4 vCPUs (Intel Xeon).", "Our DFT code, r²SCAN DFPT Γ-point phonons, permittivity and Born charges with their ground state (12 atoms, 80 k-points, further k-points of its own for the field's response): 91 s on 16 vCPUs (Intel Xeon).", "pydefect, finite-size charge corrections, 16 runs: 2 to 3 s each on 4 vCPUs, summing to 34 s.", "Its runs, timed or not, include those on the perfect crystal, and any on an element, but not those behind its hull of competing phases."]}}